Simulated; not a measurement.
{"formula": "Ca2In3Si2", "space_group": "C2/m", "property": "relaxed structure and formation energy", "method": {"name": "r²SCAN", "program": "dft", "known_error": "On alloys and other crystals with few anions or none in our tests, it missed measured formation enthalpies by 0.05 eV per atom and volumes by 1.5% on average. Its competing phases and elements may have used any of our builds. Put on one zero, their energies agreed within 0.13 meV per atom in nine of ten, but about one magnetic run in fifty ended in another state."}, "notes": ["A learned potential took the relaxation's first steps, and DFT finished it. No distortion of lower symmetry was looked for, except any that an order of spins or orbitals brings, so the crystal may be unstable against one.", "The hull is built from a list of measured and predicted phases of these elements, in the same method. Most of those were relaxed by a learned potential and then loosely by DFT, which in a few left the potential's cell as it was.", "The states at the Fermi level are averaged over about 0.1 eV.", "A label such as In1 counts that element's sites, in the structure's order.", "The formation energy is relative to fcc Ca, tetragonal In and diamond Si.", "Our list of phases has no other structure of this formula, so none was compared."], "values": {"formation_energy_eV_per_atom": -0.358, "energy_above_hull_meV_per_atom": 116, "cohesive_energy_eV_per_atom": 3.32, "band_gap_eV": 0.0, "states_at_fermi_level_per_eV_per_atom": 0.33, "unenhanced_sommerfeld_coefficient_mJ_per_K2_per_mol_of_atoms": 0.78, "density_g_per_cm3": 4.81, "volume_Å3_per_atom": 23.73, "magnetic_order": "none", "dimensions_of_bonding": 3, "is_polar": false, "nearest_neighbours_Å": {"Si–Si": 2.33, "In–Si": 2.8, "Ca–Si": 3.07}, "neighbours": {"Ca": "5 Si (3 at 3.07 and 2 at 3.23 Å) and 7 In at 3.32 to 3.72 Å", "In1": "2 Si at 3.07 Å, 6 In (2 at 3.31 and 4 at 3.33 Å) and 4 Ca at 3.32 Å", "In2": "2 Si at 2.80 Å (102° apart), 5 In (2 at 3.16, 1 at 3.31 and 2 at 3.33 Å) and 5 Ca at 3.39 to 3.72 Å", "Si": "1 Si at 2.33 Å, 3 In (2 at 2.80 and 1 at 3.07 Å) and 5 Ca (3 at 3.07 and 2 at 3.23 Å)"}, "shortest_distances_of_other_pairs_Å": {"Ca–Ca": 3.9}, "lowest_mixture_of_other_formulas": [{"formula": "CaIn2", "space_group": "P6_3/mmc", "share_of_atoms": 0.643, "formation_energy_eV_per_atom": -0.594, "structure_is_from": "the Materials Project"}, {"formula": "CaSi2", "space_group": "R-3m", "share_of_atoms": 0.214, "formation_energy_eV_per_atom": -0.431, "structure_is_from": "the Materials Project"}, {"formula": "Si", "share_of_atoms": 0.143}], "energy_above_that_mixture_meV_per_atom": 116}, "structure": {"cell": {"a": 10.844, "b": 4.355, "c": 7.187, "beta": 101.82}, "sites": [["Ca", "4i", 0.3766, 0, 0.6645], ["In", "2a", 0, 0, 0], ["In", "4i", 0.3098, 0, 0.1515], ["Si", "4i", 0.0894, 0, 0.6218]], "relaxed_in": "r²SCAN", "before_relaxation": {"source": "a calculated one from the Alexandria database", "space_group": "C2/m", "cell": {"a": 10.908, "b": 4.394, "c": 7.166, "beta": 101.29}, "sites": [["Ca", "4i", 0.3766, 0, 0.662], ["In", "2a", 0, 0, 0], ["In", "4i", 0.3093, 0, 0.151], ["Si", "4i", 0.0902, 0, 0.6206]]}}, "notes_on_the_results": {"notes": ["No moments survive from a start with parallel spins."]}, "run_times": {"relaxation_and_ground_state": ["The learned potential PET-MAD, first guess at the structure, which DFT may not use (7 atoms): 15 s on 4 vCPUs (AMD EPYC).", "r²SCAN single point, 3 runs (7 atoms): from 15 s (60 k-points, spin-polarised) to 21 s (200 k-points, light settings) on 4 vCPUs (Intel Xeon), summing to 52 s.", "r²SCAN single point (7 atoms, 576 k-points): 21 s on 16 vCPUs (Intel Xeon).", "r²SCAN relaxation, 2 runs (7 atoms): 17 s (240 k-points, 7 steps) and 32 s (576 k-points, 6 steps) on 16 vCPUs (Intel Xeon).", "r²SCAN single point with band energies (7 atoms, 288 k-points, bands at 424 k-points): 13 s on 16 vCPUs (Intel Xeon).", "Together these used 27 vCPU-minutes."]}}